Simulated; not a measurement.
{"formula": "RbCuZrS3", "space_group": "Cmcm", "property": "an insulator's quasiparticle gap, with spin–orbit coupling", "method": {"name": "G₀W₀ with spin–orbit coupling, starting from the crystal as relaxed in r²SCAN", "program": "dft", "run_in": "G₀W₀ with spin–orbit coupling", "as_run": ["G₀W₀ from r²SCAN, by the DFT code, on the structure that r²SCAN relaxed in the DFT code, with the screening's full dependence on frequency and without phonons. Each band edge is then moved as spin–orbit coupling moves it in r²SCAN."], "by_quantity": ["band gap, least direct gap: G₀W₀ from r²SCAN, plus r²SCAN's shift by spin–orbit coupling"], "in_general": "One step of many-body perturbation theory corrects the band edges, usually r²SCAN's. With elements beyond Ni, each then moves as spin–orbit coupling moves it in r²SCAN. Excitons and phonons are left out. On 23 heavy-atom crystals it missed measured gaps by 0.2 eV on average and 0.9 at worst, mostly too wide. Beyond those, CsF's was 0.8 too narrow. Those tests extrapolated the basis, where this calculation takes the DFT code's correction for it, and their errors needn't hold where compact d or f levels form a band edge. The DFT code calculates the quasiparticle levels, and r²SCAN's with and without the coupling. Our own scripts extrapolate the first in k-points, apply the DFT code's correction for the incomplete basis, interpolate them onto the crystal's denser bands, and add the coupling's effect.", "caveats": ["No parameter was fitted to measurement, but r²SCAN is G₀W₀'s usual start here because it came nearest to measured gaps in tests, which may have included this crystal."]}, "notes": ["G₀W₀ from r²SCAN, by the DFT code, on the structure that r²SCAN relaxed in the DFT code, with the screening's full dependence on frequency and without phonons. Each band edge is then moved as spin–orbit coupling moves it in r²SCAN."], "caution": "Some of these results are doubtful; see the notes after them.", "structure": {"cell": {"a": 3.767, "b": 14.742, "c": 9.83}, "sites": [["Rb", "4c", 0, 0.2571, 0.25], ["Cu", "4c", 0, 0.5345, 0.25], ["Zr", "4a", 0, 0, 0], ["S", "4c", 0, 0.9416, 0.25], ["S", "8f", 0, 0.3841, 0.553]], "relaxed_in": "r²SCAN", "starting_structure": "a calculated one from the Alexandria database"}, "values": {"band_gap_by_G₀W₀_plus_r²SCAN's_shift_by_spin–orbit_coupling_in_eV": 1.72, "least_direct_gap_by_G₀W₀_plus_r²SCAN's_shift_by_spin–orbit_coupling_in_eV": 1.72, "excess_of_the_least_direct_gap_over_the_band_gap_by_G₀W₀_plus_r²SCAN's_shift_by_spin–orbit_coupling_in_eV": 0}, "notes_on_the_results": {"notes": ["Band gap in G₀W₀, with spin–orbit coupling: 1.72 eV, direct, at Γ. Other k-points, in another valley or along a flat band, lie so near an edge in energy that whether the gap is direct is too close to tell. Taken at face value, the valence band is 0.04 eV lower at the zone-boundary point k = (0, 1, 0) than at Γ, and the conduction band is about as high at the zone-boundary point k = (0, 1, 0) as at Γ. Here k is in the reciprocal axes of the conventional cell. Without the coupling the band gap is 1.72 eV. The steps and the error that follow are of that gap.", "In r²SCAN, G₀W₀'s two edge states lie 0.86 eV apart. With bare exact exchange in place of r²SCAN's exchange and correlation they would lie 9.5 eV apart, so screening takes back 7.8 eV. The quasiparticles' weights Z are 0.71 at the top and 0.75 at the bottom.", "Convergence: 60 k-points, with the screening and the empty bands cut off at 100 eV, give an unconverged 1.39 eV between the final edge states. Extrapolating the mesh, from 24 and 60 points, changes that by 0.00 eV. The DFT code's own correction for the incomplete basis, taken from two further runs on that finer mesh, one without it and one with it and with the program's own choice of bands and screening cutoff, changes those states' separation by +0.33 eV. The numerical error is about ±0.25 eV, mostly from the basis. That error's share from the basis isn't measured for this crystal, but is taken as 40% of the correction, and at least 0.25 eV.", "The compact d levels of Cu converge very slowly with the basis in GW, so where they form a band edge, the gap rests on the DFT code's correction for that basis, and may be off by a few tenths of an eV."], "on_the_method": {"caveats": ["The compact d levels of Cu converge very slowly with the basis in GW, so where they form a band edge, the gap rests on the DFT code's correction for that basis, and may be off by a few tenths of an eV.", "The numerical error is about ±0.25 eV, mostly from the basis. That error's share from the basis isn't measured for this crystal, but is taken as 40% of the correction, and at least 0.25 eV."], "uncertainty_of_the_calculation": {"band gap": "0.25 eV"}}}, "run_times": {"this_calculation": ["G₀W₀@r²SCAN quasiparticle energies with their ground state, 2 runs (12 atoms, 678 bands, 100 eV screening cutoff): 38 s (24 k-points) and 70 s (60 k-points) on 16 vCPUs (Intel Xeon).", "G₀W₀@r²SCAN quasiparticle energies without the basis correction, with their ground state (12 atoms, 60 k-points, 678 bands, 100 eV screening cutoff): 2.6 min on 16 vCPUs (Intel Xeon).", "G₀W₀@r²SCAN quasiparticle energies with the basis correction, with their ground state (12 atoms, 60 k-points, 403 bands, 100 eV screening cutoff): 1.9 min on 16 vCPUs (Intel Xeon).", "r²SCAN single point with band energies (12 atoms, 120 k-points, bands at 19 k-points): 8 s on 4 vCPUs (AMD EPYC).", "r²SCAN+SOC single point with band energies (12 atoms, 81 k-points, with a search for the band edges over many further k-points): 14 s on 16 vCPUs (Intel Xeon).", "Together these used 1.7 vCPU-hours."]}}